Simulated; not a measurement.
{"formula": "SrV3O7", "space_group": "Pnma", "property": "a calculation that gave no result", "of": {"calculation": "a core-hole calculation", "settings": {"element": "V", "functional": "hse06"}}, "method": {"name": "a core-hole calculation in HSE06, for the crystal as relaxed in r²SCAN+U (U = 1 eV on V)", "program": "dft"}, "notes": ["The remaining notes are on the crystal's structure and ground state.", "r²SCAN+U can choose the wrong magnetic order, or give one to a crystal that really has none.", "A U can give moments to a compound with one d electron that really has none, as it does the metal SrVO₃, and VO₂, whose ions really pair."], "structure": {"cell": {"a": 10.928, "b": 10.469, "c": 5.28}, "sites": [["Sr", "4c", 0.0726, 0.25, 0.2201], ["V", "4c", 0.2929, 0.25, 0.7257], ["V", "8d", 0.1897, 0.5178, 0.7308], ["O", "4c", 0.4414, 0.25, 0.7173], ["O", "8d", 0.0457, 0.5518, 0.7413], ["O", "8d", 0.2272, 0.1201, 0.4919], ["O", "8d", 0.2314, 0.1203, 0.9649]], "relaxed_in": "r²SCAN+U (U = 1 eV on V)", "starting_structure": "a calculated one from the Materials Project"}, "ground_state": {"method": "r²SCAN+U", "program": "dft", "energy_above_hull_meV_per_atom": 10, "magnetic_order": "antiferromagnetic"}, "notes_on_the_results": {"notes": ["The supercell needed more memory than a run is given here."]}, "run_times": {"this_calculation": ["HSE06 single point (44 atoms, 12 k-points, spin-polarised): 14 min on 16 vCPUs (AMD EPYC).", "PBEsol+U DFPT permittivity and Born charges with their ground state (44 atoms, 32 k-points, further k-points of its own for the field's response, spin-polarised): 3.0 min on 16 vCPUs (AMD EPYC).", "pydefect, image-charge correction: 3 s on 4 vCPUs (AMD EPYC).", "HSE06 ΔSCF core-level binding energy from a ground state and a core-hole run (88 atoms, 6 k-points, spin-polarised): 5.7 h on 32 vCPUs (Intel Xeon).", "HSE06 ΔSCF core-level binding energy from a ground state and a core-hole run, out of memory (88 atoms, 6 k-points, spin-polarised): 10 s on 32 vCPUs (AMD EPYC).", "Together these used 186 vCPU-hours."]}}